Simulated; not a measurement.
{"formula": "NaSr2YF8", "space_group": "I-4m2", "property": "electric field gradients and quadrupole couplings", "method": {"name": "r²SCAN", "program": "dft", "known_error": "In our tests on 74 crystals, 83 quadrupole couplings of various elements lay typically 10% from the measured ones, and within 25% four times in five, though small ones can be far off."}, "notes": ["The gradients are for atoms at rest. Vzz is the tensor's principal value of largest size. A coupling is the size of eQVzz/h, for the isotope's tabulated quadrupole moment Q (Stone, IAEA, INDC(NDS)-0833, 2021). A site's number counts its element's sites in the structure's order.", "The remaining notes are on the crystal's structure and ground state.", "The gap of a halide in r²SCAN is typically 25 to 35% too narrow, by our tests."], "values": {"sites": {"Na": {"Vzz_1e21_V_per_m2": -0.193, "asymmetry": 0.0, "Vzz_axis": "along c", "isotope": "23Na", "quadrupole_coupling_size_MHz": 0.485, "highest_NQR_line_MHz": 0.243}, "Sr1": {"Vzz_1e21_V_per_m2": -1.33, "asymmetry": 0.0, "isotope": "87Sr", "quadrupole_coupling_size_MHz": 9.83, "highest_NQR_line_MHz": 1.64}, "Sr2": {"Vzz_1e21_V_per_m2": 3.63, "asymmetry": 0.0, "isotope": "87Sr", "quadrupole_coupling_size_MHz": 26.8, "highest_NQR_line_MHz": 4.46}, "Y": {"Vzz_1e21_V_per_m2": -0.199, "asymmetry": 0.0}, "F": {"Vzz_1e21_V_per_m2": 2.16, "asymmetry": 0.13}}}, "structure": {"cell": {"a": 5.613, "c": 11.229}, "sites": [["Na", "2a", 0, 0, 0], ["Sr", "2b", 0, 0, 0.5], ["Sr", "2c", 0, 0.5, 0.25], ["Y", "2d", 0, 0.5, 0.75], ["F", "16j", 0.2363, 0.2641, 0.6316]], "relaxed_in": "r²SCAN", "starting_structure": "a calculated one from the Alexandria database"}, "ground_state": {"method": "r²SCAN", "program": "dft", "energy_above_hull_meV_per_atom": 21, "magnetic_order": "none"}, "run_times": {"this_property": ["r²SCAN single point with electric field gradients (12 atoms, 245 k-points): 9 s on 4 vCPUs (Intel Xeon)."]}}